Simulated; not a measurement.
{"formula": "ZrPd3", "space_group": "P6_3/mmc", "property": "orbital make-up of the electronic states", "method": {"name": "r²SCAN, with Löwdin's projections of the states", "program": "our DFT code", "known_error": "In our tests on 61 crystals, our DFT code and VASP agreed within 0.05 eV on a centre and 1 point on a share nine times in ten, but another choice of orbitals often changes a share by 10 to 60% of itself, and typically moves a centre by 0.1 eV, or by 0.3 for an early metal's d and 0.7 for a metal's p."}, "notes": ["Our DFT code projects the states on free atoms' orbitals, made orthogonal by Löwdin's method, and our own script averages over energy, so counts and shares are approximate.", "A shell's centre is the mean energy of the middle 80% of its filled states, over all its element's atoms, and its marks are the means around their 10% and 90% points. Its count includes its share of the bonds, so a formally empty shell has one too.", "Energies are from the Fermi level, and states are counted down to −12 eV, or −17 for Zr 4d. A shell may have gaps between its marks, so its centre is a mean and needn't be a level. Weight in a distant band can pull a mark far out, and the centre too.", "Densities of states are of both spins, and are converged to about 5%, except beside narrow peaks and in dips. Those at the Fermi level are averaged over about 0.1 eV, so beside a steep edge they take in its tail.", "The rest of the states lies in shells that aren't named, such as most elements' outer s, or in no orbital, as between the atoms. Most metals' empty p shells aren't projected on, so their neighbours' counts and shares take in part of that weight.", "The remaining notes are on the crystal's structure and ground state.", "A crystal with this formula and space group has been made, but this one began from another, predicted structure, and needn't have the same arrangement of atoms."], "values": {"filled_shells": {"Zr 4d": {"electrons_per_atom": 2.8, "centre_eV": -3.18, "lower_mark_eV": -5.4, "upper_mark_eV": -0.7}, "Pd 4d": {"electrons_per_atom": 9.3, "centre_eV": -3.43, "lower_mark_eV": -5.1, "upper_mark_eV": -1.6}}, "states_at_the_fermi_level_per_eV_per_atom": 0.37, "mean_states_per_eV_per_atom_in_ranges_from_the_fermi_level": {"−1.5 to 0 eV": 0.61, "−0.3 to 0 eV": 0.22, "0 to 0.3 eV": 0.33, "0 to 1.5 eV": 0.65}, "shares_at_the_fermi_level_percent": {"Pd 4d": 36, "Zr 4d": 27, "the rest": 37}, "states_at_the_fermi_level_per_eV_per_atom_of_its_element": {"Zr 4d": 0.39, "Pd 4d": 0.18}}, "structure": {"cell": {"a": 5.637, "c": 4.656}, "sites": [["Zr", "2c", "1/3", "2/3", 0.25], ["Pd", "6h", 0.8356, 0.6712, 0.25]], "relaxed_in": "r²SCAN", "starting_structure": "a calculated one from the Alexandria database"}, "ground_state": {"method": "r²SCAN", "program": "our DFT code", "energy_above_hull_meV_per_atom": 19, "magnetic_order": "none"}, "notes_on_the_results": {"notes": ["Within 1.5 eV of the Fermi level the density of states, per eV and atom and averaged over about 0.1 eV, is highest (1.61) at +1.30 eV. Within 1.5 eV of the Fermi level it is lowest (0.14) at −0.25 eV.", "The remaining notes are on the crystal's structure and ground state.", "The crystal lies 19 meV per atom above another structure of this formula, a measured one (COD 1523504) in space group P6_3/mmc too but with its atoms arranged differently."]}, "run_times": {"this_property": ["Our DFT code, r²SCAN single point with density of states (8 atoms, 392 k-points, 14×14×14 k-mesh for the density of states): 32 s on 4 vCPUs (AMD EPYC)."]}}